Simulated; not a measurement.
{"title": "Co-reactant's ligand exchange, on α-cristobalite SiO₂(101) with 4.9 single silanols per nm²: first AlEt₃ monomer binds at O–H and loses Et as C₂H₆; and in this step N₂H₄ replaces the grafted group's Et with NHNH₂, releasing C₂H₆", "sort": "co-reactant's ligand exchange", "process": "Steps of this sort occur in a co-reactant's half-cycle of atomic layer deposition. These molecules and this surface are one of many combinations that were calculated for comparison, and need not be a working process.", "equation": "O–AlEt₂* + N₂H₄ → O–AlEt(NHNH₂)* + C₂H₆", "notation": "A star marks what is bound to the surface. The atoms before a grafted atom count the surface's hydrogens that its ligands have taken, and it may be bonded to more. Et is ethyl.", "surface": "α-cristobalite SiO₂(101) with 4.9 single silanols per nm², carrying the product of O–H* + AlEt₃ → O–AlEt₂* + C₂H₆. Its Al atom is bonded to one O and one OH of the face's own", "molecules": ["AlEt₃, triethylaluminium", "N₂H₄, hydrazine", "C₂H₆, ethane"], "series": [{"series": "on several surfaces: first AlEt₃ monomer binds at X–H and loses Et as C₂H₆; and in this step N₂H₄ replaces the grafted group's Et with NHNH₂, releasing C₂H₆", "what_changes": "the surface", "here": "α-cristobalite SiO₂(101) with 4.9 single silanols per nm²"}, {"series": "on α-cristobalite SiO₂(101) with 4.9 single silanols per nm²: first MEt₃ binds at O–H and loses Et as C₂H₆; and in this step N₂H₄ replaces the grafted group's Et with NHNH₂, releasing C₂H₆", "what_changes": "the central atom M", "here": "Al"}, {"series": "on α-cristobalite SiO₂(101) with 4.9 single silanols per nm²: first AlL₃ binds at O–H and loses L as HL; and in this step N₂H₄ replaces the grafted group's L with NHNH₂, releasing HL", "what_changes": "the ligand L", "here": "Et"}, {"series": "on α-cristobalite SiO₂(101) with 4.9 single silanols per nm²: first AlEt₃ monomer binds at O–H and loses Et as C₂H₆; and in this step HY replaces the grafted group's Et with Y, releasing C₂H₆", "what_changes": "the molecule HY", "here": "N₂H₄"}], "method": {"slab": "The slab was cut from the bulk crystal, with two sheets of tetrahedra. Its lowest layers are held at the bulk's places, and their cut bonds are capped with H. Its top was annealed with the learned potential PET-MAD-S 1.6, and r²SCAN+rVV10 then chose among several forms. The cell has r²SCAN+rVV10's own lattice constants. For this record DFT relaxed all but the 40 held atoms of the slab's 126 (AlSi₃₂C₄H₂₅O₆₄), in a periodic cell of 12.86 by 12.86 Å at 99° (1.63 nm²) that is 25 Å high. Any DFT that went into making the slab beforehand, as for its lattice constants, was done in our DFT code, another plane-wave PAW code.", "dft": "Plane-wave PAW DFT in VASP 6.6.1, with a cutoff of 500 eV, the Γ point alone, Gaussian smearing of 0.01 eV and a dipole correction. Each gas is one molecule in a box, at the same cutoff. The PAW datasets are VASP's Al, C_GW_new, H_GW, N_GW_new, O_GW_new and Si, whose projectors are applied in real space on slabs. Structures were converged on r²SCAN+rVV10's own forces, to 0.03 eV/Å unless a doubt says otherwise, by our optimiser, in which a learned potential only chooses the next point. Each energy is then a single point from a fresh start, with its total moment held at a whole number. Where a closed shell on a slab had orbitals that polarise easily, or a narrow gap, a start with opposed moments was tried too, and a triplet if that won, if the gap was narrow or, in r²SCAN+rVV10, if one atom had filled and empty levels close together. A molecule with a small gap was tried at other total moments. Other methods began from r²SCAN+rVV10's moments, and on a slab kept an open shell's total. The lowest state is given, and that search can miss a lower one. The values in HSE06-D3(BJ), rev-vdW-DF2 and RPBE are such single points on r²SCAN+rVV10's structures, and not those methods' own minima or saddles. RPBE has no dispersion term, so can put a state that dispersion binds, as it does a large adsorbed molecule, far too high. Short launches in RPBE start each run, seed its spins, and print the charges of r²SCAN+rVV10's orbitals, which they then hold still. Their energies and forces, of which VASP can warn, aren't used.", "search": "Paths were searched with the potential PET-MAD (PET-MAD-S 1.6, learned from r²SCAN without spin), with D3(BJ) added. From 6 choices of reacting atoms it relaxed 204 poses with the bonds half made, tried to climb from 22 of them to saddles, and drove the bonds from 20 other starts, and found 35 paths, repeats included. The choices were of these sorts: at the grafted Al, with the molecule's hydrogen going straight to the Et; at the grafted Al, with the molecule's proton passed on by an OH bonded to one Si; at the grafted Al, with the molecule's proton passed on by an OH bonded to one Al and one Si. A second learned potential made 148 further searches for saddles and relaxed 200 poses of the adsorbed gas. The path that is given began as the second potential's proposal. 8 of the lowest paths were then tried in DFT. The record gives one that runs downhill from the gas if there is one, and otherwise the lowest, preferring those without side reactions. Each saddle has a negative curvature in DFT, and was followed down on both sides. A lower path, or another reaction altogether, may exist. Any barrier between the gas and the path's start wasn't searched for in DFT.", "clusters": "A value “on a cluster” is the slab's in HSE06-D3(BJ), plus the named method's less HSE06-D3(BJ)'s on C3H21AlN2O3Si2, which is cut from each structure around the reacting atoms, with H on its 8 cut bonds. A gas is its own cluster. Those runs are PySCF's, all-electron and scalar-relativistic (X2C), with density fitting and no counterpoise correction. The functionals are in x2c-TZVPPall with added diffuse functions, and the VV10 and rVV10 terms are evaluated on densities that were converged without them. CCSD(T) is on restricted Hartree–Fock orbitals in x2c-TZVPPall, with a frozen core, and without the empty natural orbitals that MP2 and HSE06 hardly fill. MP2 adds those orbitals and the step to x2c-QZVPPall with diffuse functions, without extrapolating. Whatever the cluster leaves out, such as most of a molecule's binding by dispersion, stays the hybrid's. As a test of the cut, the change from r²SCAN+rVV10 to HSE06-D3(BJ) in the barrier differs by 0.01 eV between cluster and slab, or 2% of that value. In six other cases, ωB97M-V's values on a cluster lay a mean 0.07 eV (6%) from its values on the whole slab in our DFT code, mostly binding more, and 0.19 eV (25%) for one adsorption.", "zero_point_terms": "They are harmonic, from the vibrations of 15 atoms at and around the reacting bonds, with all the others held. Each is for r²SCAN+rVV10's own states, and needn't suit a method whose value is between others. None is given for a value whose free molecule isn't wholly among those atoms. DFT's are from central differences of 0.03 Å, which soften the turning of an X–H, so that a free H₂'s or HF's reads up to about 200i cm⁻¹. "}, "known_errors": ["This sort of step missed our check against measurements. Against 4 measured apparent activation energies, of silanes with silica's OH and of water with Al–CH₃, with zero-point terms added, r²SCAN+rVV10 was off by 0.27 eV on average (31% of their mean size), and too low in 2. On the same structures the error was 0.26 eV (30%) in HSE06-D3(BJ), 0.28 eV (33%) in rev-vdW-DF2, 0.48 eV (56%) in RPBE. Of 5 differences over 0.3 eV between those cases, r²SCAN+rVV10 had the right sign in 3, and was off by 0.45 eV (55%) on average. One reference was measured in supercritical CO₂, and one is our slope through two measured rates. No barrier of a metal precursor, or on a nitride, was checked. As a rough test of energies, one molecule's ligand exchanges in r²SCAN+rVV10 released this share of a whole cycle's measured heat, which includes the film's condensation: 72% for Al₂O₃. These checks, and any counts of repeated searches, are from calculations in our DFT code, another code. On our DFT code's structures for 81 cases, VASP's barriers and energies differed from that code's by a mean 0.016 eV in r²SCAN+rVV10 (1.4% of their mean size), by 0.009 eV or less in HSE06-D3(BJ) and RPBE (under 1%), and by 0.031 eV in rev-vdW-DF2 (3%). In the 38 quickest of 64 cases that were repeated whole, r²SCAN+rVV10's values differed by a median 0.013 eV (1%). But three of those searches ended with another path or site, and had values up to fourfold, or 1.5 eV, apart.", "In 97 random steps of this kind, searched with one potential, a second search with twice the tries found a path more than 0.1 eV lower, or one with no barrier, in 16, where barriers averaged 0.9 eV. Three slower ones hadn't ended, and neither search can find a mechanism that wasn't among its routes.", "In our DFT code, a finer k-mesh moved barriers and reaction energies by under 0.01 eV on average (under 1%), and by 0.17 eV at most.", "Energies are electronic ones, extrapolated to no smearing, with no zero-point, thermal or entropy terms and no spin–orbit coupling. They hold for this slab and coverage, and the slab's size wasn't varied for this case."], "reacting_bonds": {"site_and_mechanism": "at the grafted Al, with the molecule's proton passed on by an OH bonded to one Si", "bonds_to_form": ["Al112–N127", "H129–O105", "H109–C114"], "bonds_to_break": ["N127–H129", "O105–H109", "Al112–C114"]}, "outcome": "One saddle was found on the path.", "values": [{"quantity": "barrier", "definition": "The energy of the saddle less that of the adsorbed complex. The path itself starts 0.10 eV above the latter, and no barrier between those two was calculated.", "eV": {"r²SCAN+rVV10": 0.74, "CCSD(T) on a cluster": 1.04, "HSE06-D3(BJ)": 0.9, "rev-vdW-DF2": 0.72, "RPBE": 0.94, "ωB97M-V on a cluster": 1.0}, "agreement": "The slab's 3 methods with dispersion span 0.18 eV, or 24% of r²SCAN+rVV10's value.", "zero_point_term_to_add_eV": {"r²SCAN+rVV10": -0.11}}, {"quantity": "saddle's energy from the gas", "definition": "The energy of the saddle less that of the reactants apart. It's negative where the saddle lies below the gas's level.", "eV": {"r²SCAN+rVV10": -0.46, "CCSD(T) on a cluster": -0.16, "HSE06-D3(BJ)": -0.32, "rev-vdW-DF2": -0.4, "RPBE": 0.16, "ωB97M-V on a cluster": -0.16}, "agreement": "The slab's 3 methods with dispersion agree on the sign, and span 0.14 eV, or 30% of r²SCAN+rVV10's value. RPBE, without dispersion, has the opposite sign to r²SCAN+rVV10."}, {"quantity": "reverse barrier", "definition": "The energy of the saddle less that of the path's end.", "eV": {"r²SCAN+rVV10": 0.49, "CCSD(T) on a cluster": 0.67, "HSE06-D3(BJ)": 0.54, "rev-vdW-DF2": 0.48, "RPBE": 0.62, "ωB97M-V on a cluster": 0.69}, "agreement": "The slab's 3 methods with dispersion span 0.06 eV, or 12% of r²SCAN+rVV10's value.", "zero_point_term_to_add_eV": {"r²SCAN+rVV10": -0.07}}, {"quantity": "adsorption energy", "definition": "The energy of the adsorbed complex less that of the reactants apart. It's negative where the gas binds. The value includes a change of the surface's own, in which O104–Al112 parted. Only places near the reacting sites were searched.", "eV": {"r²SCAN+rVV10": -1.2, "CCSD(T) on a cluster": -1.19, "HSE06-D3(BJ)": -1.22, "rev-vdW-DF2": -1.12, "RPBE": -0.79, "ωB97M-V on a cluster": -1.16}, "agreement": "The slab's 3 methods with dispersion agree on the sign, and span 0.10 eV, or 8% of r²SCAN+rVV10's value. RPBE, without dispersion, has the same sign as r²SCAN+rVV10."}, {"quantity": "reaction energy", "definition": "The energy of the products apart less that of the reactants apart. It's negative where the step releases energy. The surface after was relaxed from this path's end, and may not be in its lowest form.", "eV": {"r²SCAN+rVV10": -0.6, "CCSD(T) on a cluster": -0.58, "HSE06-D3(BJ)": -0.59, "rev-vdW-DF2": -0.63, "RPBE": -0.8, "ωB97M-V on a cluster": -0.57}, "agreement": "The slab's 3 methods with dispersion agree on the sign, and span 0.04 eV, or 7% of r²SCAN+rVV10's value. RPBE, without dispersion, has the same sign as r²SCAN+rVV10."}, {"quantity": "reaction energy to the lowest product found", "definition": "The same equation's energy, to the lowest product of a separate search over sites and conformers, which a learned potential proposed and DFT relaxed. No path to that product was calculated. This case's series take this value. Its route or site, before it relaxed: at the grafted Al, with the molecule's proton passed on by an OH bonded to one Al and one Si. In it O104 is bonded to H129, Si81 and Al112; Al112 is bonded to O98, N127, O104 and C121; N127 is bonded to H130, N128 and Al112; H129 is bonded to O104.", "eV": {"r²SCAN+rVV10": -1.61, "HSE06-D3(BJ)": -1.48, "rev-vdW-DF2": -1.57, "RPBE": -1.25}, "agreement": "The slab's 3 methods with dispersion agree on the sign, and span 0.13 eV, or 8% of r²SCAN+rVV10's value. RPBE, without dispersion, has the same sign as r²SCAN+rVV10."}, {"quantity": "reaction energy before anything leaves", "definition": "The energy of the path's end less that of the reactants apart.", "eV": {"r²SCAN+rVV10": -0.94, "CCSD(T) on a cluster": -0.82, "HSE06-D3(BJ)": -0.85, "rev-vdW-DF2": -0.88, "RPBE": -0.46, "ωB97M-V on a cluster": -0.85}, "agreement": "The slab's 3 methods with dispersion agree on the sign, and span 0.09 eV, or 10% of r²SCAN+rVV10's value. RPBE, without dispersion, has the same sign as r²SCAN+rVV10."}, {"quantity": "desorption energy of what leaves", "definition": "The energy of the products apart less that of the path's end. It includes the surface's relaxation afterwards, and no barrier to it was searched for.", "eV": {"r²SCAN+rVV10": 0.34, "CCSD(T) on a cluster": 0.24, "HSE06-D3(BJ)": 0.26, "rev-vdW-DF2": 0.25, "RPBE": -0.33, "ωB97M-V on a cluster": 0.28}, "agreement": "The slab's 3 methods with dispersion agree on the sign, and span 0.09 eV, or 26% of r²SCAN+rVV10's value. RPBE, without dispersion, has the opposite sign to r²SCAN+rVV10."}], "rate_constants": {"about": "log₁₀ of rates in s⁻¹ over one saddle at one site, by harmonic transition-state theory. Each takes its method's energies, and r²SCAN+rVV10's quantum vibrations of the atoms that the zero-point terms cover, with those under 50 cm⁻¹ raised to that. The spread is that of the methods with dispersion. It isn't the whole error, since tunnelling, other paths, anharmonic motion and the other atoms' entropy are left out. None is given where a barrier is too low for the theory, or from a molecule that the method binds by under 3kT. They haven't been checked against measurements, and aren't rates of growth or etching.", "tables": [{"of": "From the adsorbed complex over the saddle. The molecule can desorb instead, so this doesn't rank gases by how readily they react.", "rates": [{"celsius": 100, "log10_per_second": {"r²SCAN+rVV10": 3.9, "CCSD(T) on a cluster": 0.0, "HSE06-D3(BJ)": 1.8, "rev-vdW-DF2": 4.3, "RPBE": 1.2, "ωB97M-V on a cluster": 0.4}, "spread_in_decades": 4.3}, {"celsius": 200, "log10_per_second": {"r²SCAN+rVV10": 5.7, "CCSD(T) on a cluster": 2.6, "HSE06-D3(BJ)": 4.0, "rev-vdW-DF2": 6.0, "RPBE": 3.6, "ωB97M-V on a cluster": 3.0}, "spread_in_decades": 3.4}, {"celsius": 300, "log10_per_second": {"r²SCAN+rVV10": 6.9, "CCSD(T) on a cluster": 4.3, "HSE06-D3(BJ)": 5.5, "rev-vdW-DF2": 7.1, "RPBE": 5.1, "ωB97M-V on a cluster": 4.6}, "spread_in_decades": 2.8}, {"celsius": 400, "log10_per_second": {"r²SCAN+rVV10": 7.7, "CCSD(T) on a cluster": 5.5, "HSE06-D3(BJ)": 6.5, "rev-vdW-DF2": 7.9, "RPBE": 6.2, "ωB97M-V on a cluster": 5.7}, "spread_in_decades": 2.4}]}, {"of": "Backwards from the path's end over the saddle. The molecule can desorb instead, so this doesn't rank gases by how readily they react.", "rates": [{"celsius": 100, "log10_per_second": {"r²SCAN+rVV10": 6.7, "CCSD(T) on a cluster": 4.3, "HSE06-D3(BJ)": 6.1, "rev-vdW-DF2": 6.9, "RPBE": null, "ωB97M-V on a cluster": 4.0}, "spread_in_decades": 2.9}, {"celsius": 200, "log10_per_second": {"r²SCAN+rVV10": 7.9, "CCSD(T) on a cluster": 6.0, "HSE06-D3(BJ)": 7.4, "rev-vdW-DF2": 8.0, "RPBE": null, "ωB97M-V on a cluster": 5.8}, "spread_in_decades": 2.2}, {"celsius": 300, "log10_per_second": {"r²SCAN+rVV10": 8.7, "CCSD(T) on a cluster": 7.1, "HSE06-D3(BJ)": 8.2, "rev-vdW-DF2": 8.8, "RPBE": null, "ωB97M-V on a cluster": 6.9}, "spread_in_decades": 1.9}, {"celsius": 400, "log10_per_second": {"r²SCAN+rVV10": 9.2, "CCSD(T) on a cluster": 7.9, "HSE06-D3(BJ)": 8.8, "rev-vdW-DF2": 9.3, "RPBE": null, "ωB97M-V on a cluster": 7.7}, "spread_in_decades": 1.6}]}]}, "notes": ["HSE06-D3(BJ)'s exact exchange is on VASP's coarser grid (PRECFOCK = Fast). "], "states": {"about": "All of these are r²SCAN+rVV10's, unless a key names another method. An atom's number is its place in the cell, and a bonded neighbour is any atom within about 1.3 times the sum of the covalent radii, which at a saddle can be a mere contact. Energies count from the surface before the step, with any arriving gas far away. An imaginary wavenumber is from DFT's curvature along a direction that the optimiser's model gave, so its size is roughly a lower limit. Stiff vibrations are the harmonic ones above 1300 cm⁻¹, of the atoms around the reacting bonds alone. A slab's gap and edges are those of the whole thin slab at its k-points, surface states and underside included, so they aren't the material's own. Where a molecule has no bound empty level, its LUMO is a state of its box. The dipole is the whole cell's, and is positive where its positive end is on top. Bader's charges are from VASP's smooth valence density, in basins that critic2 found, and in tests lay up to 0.23 e from those of our DFT code (about 6% of Si's, and 10% of H's). ", "in_order": [{"state": "the surface before the step", "is": "a minimum", "lengths_Å": {"H109–C114": 2.23, "O105–H109": 0.97, "Al112–C114": 1.97}, "stiff_vibrations_per_cm": [1470, 2949, 2996, 3704], "bonded_neighbours_Å": {"O105": "H109 0.97, Si82 1.62", "H109": "O105 0.97", "Al112": "O98 1.75, O104 2.01, C121 1.96, C114 1.97", "C114": "H118 1.10, H119 1.10, C113 1.54, Al112 1.97"}, "bader_charges_e": {"O105": -1.49, "H109": 0.68, "Al112": 2.36, "C114": -0.59}, "gap_eV": {"r²SCAN+rVV10": 4.27, "HSE06-D3(BJ)": 5.11}, "band_edges_from_the_vacuum_eV": {"r²SCAN+rVV10": {"highest_filled": -5.91, "lowest_empty": -1.64}, "HSE06-D3(BJ)": {"highest_filled": -6.53, "lowest_empty": -1.42}}, "dipole_e_Å": -0.14}, {"state": "the arriving gas", "is": "a molecule of N₂H₄", "lengths_Å": {"N127–H129": 1.02}, "stiff_vibrations_per_cm": [1319, 1669, 3424, 3526], "bonded_neighbours_Å": {"N127": "H130 1.01, H129 1.02, N128 1.43", "H129": "N127 1.02"}, "bader_charges_e": {"N127": -0.81, "H129": 0.4}, "homo_lumo_gap_eV": {"r²SCAN+rVV10": 5.76, "HSE06-D3(BJ)": 6.31}}, {"state": "the adsorbed complex", "is": "a minimum off the path, the lowest that was found with the gas whole, which may lie at another site", "energy_eV": -1.2, "lengths_Å": {"N127–H129": 1.02, "N127–Al112": 2.0, "H129–Al112": 2.51}, "stiff_vibrations_per_cm": [1343, 1460, 1677, 2935, 2994, 3337, 3397, 3724], "bonded_neighbours_Å": {"Al112": "O98 1.76, C121 1.97, C114 1.98, N127 2.00", "N127": "H130 1.02, H129 1.02, N128 1.44, Al112 2.00", "H129": "N127 1.02"}, "bader_charges_e": {"Al112": 2.35, "N127": -1.04, "H129": 0.53, "sum over the atoms from the gas": 0.01}, "gap_eV": {"r²SCAN+rVV10": 4.19, "HSE06-D3(BJ)": 4.96}, "dipole_e_Å": 0.02, "other_bonds_since_the_reactants": "O104–Al112 parted"}, {"state": "the path's start", "is": "a minimum", "energy_eV": -1.1, "lengths_Å": {"Al112–N127": 2.02, "H129–O105": 1.95, "H109–C114": 2.25, "N127–H129": 1.03, "O105–H109": 0.97, "Al112–C114": 1.98}, "other_bonds_since_the_reactants": "O104–Al112 parted"}, {"state": "the saddle", "is": "a saddle", "energy_eV": -0.46, "lengths_Å": {"Al112–N127": 1.98, "H129–O105": 1.65, "H109–C114": 1.3, "N127–H129": 1.06, "O105–H109": 1.36, "Al112–C114": 2.11}, "angles_deg": {"H129–N127–Al112": 101, "C114–Al112–N127": 101, "N127–H129–O105": 144, "H109–O105–H129": 86, "O105–H109–C114": 161, "Al112–C114–H109": 70}, "imaginary_wavenumber_per_cm": 847, "bonded_neighbours_Å": {"O105": "Si82 1.58", "H109": "C114 1.30", "Al112": "O98 1.71, C121 1.95, C114 2.11, N127 1.98", "C114": "H118 1.10, H119 1.11, H109 1.30, C113 1.53, Al112 2.11", "N127": "H130 1.02, H129 1.06, N128 1.46, Al112 1.98", "H129": "N127 1.06"}, "bader_charges_e": {"O105": -1.5, "H109": 0.38, "Al112": 2.38, "C114": -0.56, "N127": -1.06, "H129": 0.55}, "gap_eV": {"r²SCAN+rVV10": 5.28, "HSE06-D3(BJ)": 5.94}, "dipole_e_Å": 0.72, "other_bonds_since_the_reactants": "O104–Al112 parted"}, {"state": "the path's end", "is": "a minimum", "energy_eV": -0.94, "lengths_Å": {"Al112–N127": 1.84, "H129–O105": 0.99, "H109–C114": 1.11, "N127–H129": 1.81, "O105–H109": 2.36, "Al112–C114": 2.61}, "bonded_neighbours_Å": {"O105": "H129 0.99, Si82 1.60", "H109": "C114 1.11", "Al112": "O98 1.70, N127 1.84, C121 1.94", "C114": "H119 1.09, H118 1.09, H109 1.11, C113 1.52", "N127": "H130 1.01, N128 1.46, Al112 1.84", "H129": "O105 0.99"}, "bader_charges_e": {"O105": -1.52, "H109": -0.13, "Al112": 2.36, "C114": -0.03, "N127": -1.14, "H129": 0.68}, "gap_eV": {"r²SCAN+rVV10": 4.67, "HSE06-D3(BJ)": 5.46}, "dipole_e_Å": 0.55, "other_bonds_since_the_reactants": "O104–Al112 parted"}, {"state": "the surface after the step", "is": "a minimum", "lengths_Å": {"Al112–N127": 1.81, "H129–O105": 0.98, "N127–H129": 1.91}, "stiff_vibrations_per_cm": [1412, 3370, 3553], "bonded_neighbours_Å": {"O105": "H129 0.98, Si82 1.61", "Al112": "O98 1.69, N127 1.81, C121 1.94", "N127": "H130 1.01, N128 1.45, Al112 1.81", "H129": "O105 0.98"}, "bader_charges_e": {"O105": -1.51, "Al112": 2.33, "N127": -1.17, "H129": 0.68}, "gap_eV": {"r²SCAN+rVV10": 4.68, "HSE06-D3(BJ)": 5.53}, "band_edges_from_the_vacuum_eV": {"r²SCAN+rVV10": {"highest_filled": -5.82, "lowest_empty": -1.14}, "HSE06-D3(BJ)": {"highest_filled": -6.55, "lowest_empty": -1.02}}, "dipole_e_Å": 0.49, "other_bonds_since_the_reactants": "O104–Al112 parted"}, {"state": "the leaving gas", "is": "a molecule of C₂H₆", "lengths_Å": {"H109–C114": 1.09}, "stiff_vibrations_per_cm": [1403, 1494, 1497, 3024, 3089, 3094], "bonded_neighbours_Å": {"H109": "C114 1.09", "C114": "H109 1.09, H118 1.09, H119 1.09, C113 1.52"}, "bader_charges_e": {"H109": -0.01, "C114": 0.11}, "homo_lumo_gap_eV": {"r²SCAN+rVV10": 8.34, "HSE06-D3(BJ)": 8.75}}]}, "structures": {"about": "Positions in Å of the reacting groups and the atoms that hold them, with the vacuum along +z. The slab is periodic in its plane, so two bonded atoms may be printed a cell apart. The minima and saddles are r²SCAN+rVV10's.", "the path's start": "Si82 3.43 2.77 12.78; O98 3.25 -1.39 13.84; O105 3.21 2.14 14.27; H109 3.98 1.69 14.65; Al112 3.46 -1.03 15.54; C113 4.46 1.12 17.29; C114 4.88 0.23 16.12; H115 3.99 0.54 18.10; H116 5.30 1.65 17.75; H117 3.74 1.90 17.00; H118 5.38 0.83 15.34; H119 5.69 -0.43 16.45; C121 3.20 -2.62 16.66; N127 1.81 0.13 15.72; N128 0.51 -0.47 15.45; H129 1.93 0.91 15.05; H130 1.73 0.59 16.63; H131 0.33 -1.13 16.21; H132 0.66 -1.06 14.63", "the saddle": "Si82 3.39 2.72 12.84; O98 3.30 -1.34 13.83; O105 3.20 2.01 14.25; H109 4.12 1.21 14.85; Al112 3.60 -0.72 15.39; C113 4.85 1.47 17.01; C114 5.05 0.79 15.65; H115 4.24 0.86 17.68; H116 5.80 1.65 17.51; H117 4.34 2.43 16.87; H118 5.74 1.38 15.02; H119 5.63 -0.15 15.73; C121 3.85 -2.06 16.80; N127 1.94 0.31 15.71; N128 0.68 -0.36 15.40; H129 2.08 1.11 15.04; H130 1.82 0.74 16.62; H131 0.58 -1.14 16.04; H132 0.83 -0.79 14.48", "the path's end": "Si82 3.40 2.78 12.84; O98 3.33 -1.48 13.90; O105 3.32 2.23 14.34; H109 4.72 0.52 15.15; Al112 3.42 -1.05 15.55; C113 4.83 1.36 17.18; C114 5.41 0.58 16.02; H115 4.06 0.80 17.72; H116 5.61 1.60 17.91; H117 4.39 2.30 16.83; H118 6.25 1.10 15.55; H119 5.80 -0.40 16.30; C121 3.99 -2.36 16.86; N127 2.11 0.22 15.78; N128 0.78 -0.15 15.33; H129 2.72 1.52 14.70; H130 1.99 0.84 16.58; H131 0.37 -0.87 15.93; H132 0.90 -0.59 14.41"}, "run_times": ["search for the lowest product with the learned potential PET-MAD and D3(BJ), 2 runs (132 to 134 atoms): 576 to 614 s each on 16 vCPUs (AMD EPYC).", "first guesses at the step's saddles with the learned potential PET-MAD and D3(BJ), 2 runs (132 to 134 atoms): 420 to 702 s each on 16 vCPUs (AMD EPYC).", "relaxations with a learned potential, and not DFT, 3 runs (124 to 132 atoms): 40 to 60 s each on one shared H100.", "checks of the proposed structures with the learned potential PET-MAD and D3(BJ), 3 runs (132 to 134 atoms): 70 to 1,418 s each on 8 vCPUs (AMD EPYC, Intel Xeon).", "search for the step's paths with the learned potential PET-MAD and D3(BJ) (132 atoms): 6,944 s on 16 vCPUs (AMD EPYC).", "searches for saddles and their ends with a learned potential, and not DFT, 3 runs (132 atoms): 19 to 486 s each on one shared H100.", "single points of a molecule or a capped cluster in HSE06-D3(BJ), ωB97M-V, r²SCAN+rVV10, in a triple-zeta basis, in PySCF, 4 runs (6 to 26 atoms): 22 to 216 s each on 8 vCPUs (AMD EPYC, Intel Xeon).", "CCSD(T) of a molecule or a capped cluster in a triple-zeta basis, with MP2 in a quadruple-zeta one, in PySCF, 2 runs (24 to 26 atoms): 845 to 860 s each on 16 vCPUs (AMD EPYC, Intel Xeon).", "CCSD(T) of a molecule or a capped cluster in a triple-zeta basis, with MP2 in a quadruple-zeta one, in PySCF, 2 runs (6 to 8 atoms): 12 to 15 s each on 8 vCPUs (AMD EPYC, Intel Xeon).", "single points of a molecule or a capped cluster in HSE06-D3(BJ), ωB97M-V, r²SCAN+rVV10, in a triple-zeta basis, in PySCF, 3 runs (32 atoms): 201 to 277 s each on 16 vCPUs (Intel Xeon).", "CCSD(T) of a molecule or a capped cluster in a triple-zeta basis, with MP2 in a quadruple-zeta one, in PySCF, in which at least one calculation stopped for want of memory, 3 runs (32 atoms): 95 to 101 s each on 16 vCPUs (AMD EPYC).", "CCSD(T) of a molecule or a capped cluster in a triple-zeta basis, with MP2 in a quadruple-zeta one, in PySCF, 3 runs (32 atoms): 1,659 to 2,263 s each on 32 vCPUs (AMD EPYC, Intel Xeon)."]}